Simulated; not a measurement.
{"material": "amorphous Nb₀.₉Hf₀.₁O₂.₄₅ on monolayer MoS₂", "family": "amorphous insulators on monolayer channels", "design": {"channel": "MoS2", "host": "Nb", "guest": "Hf", "share": 0.1, "nitrogen": 0}, "what": "one periodic stack of amorphous Nb₀.₉Hf₀.₁O₂.₄₅ and monolayer MoS₂, with two interfaces", "formula": "Hf3Mo12Nb28H8O80S24", "method": "A stack is periodic, with one perfect trigonal prismatic sheet of 12 formula units between the two faces of a film of the insulator. The film was melted and quenched alone by the learned potential PET-MAD, with every mass set to 25 u, and four hydrogens on each face, which extra anions balance (two H₂O in an oxide). Restraints kept it within 21 Å, the anions apart, and each hydrogen on an anion near its face. That potential, with D3's dispersion, laid the sheet on the film and set the stack's height. Then r²SCAN+rVV10 relaxed its atoms for up to about eight steps at Γ, and r²SCAN at one other k-point lined up the sheet and the film's middle by the potentials at their atoms. The insulator's edges are medians over 6 cells of the glass alone, which PET-MAD quenched and r²SCAN relaxed. They are from PBE0 with 1/ε∞ of exact exchange, in one snapshot of PET-MAD's zero-point and 300 K vibrations. The sheet is cut from the 2H crystal, as r²SCAN+rVV10 relaxes that. Its edges are the free sheet's in HSE06, each moved as spin–orbit coupling moves r²SCAN's. The code is our DFT code, but for the crystal, the spin–orbit shifts and the glass's ε∞, which are VASP's.", "check_against_measurements": {"summary": "This method failed its check, against 20 barriers for holes by photoemission on MoS₂ and WS₂ of one or more layers. A change of insulator was 1.31 eV off (root mean square), where 0.5 was allowed and predicting no change gives 1.28. The values were 1.0 eV off, and the worst, one each of TiO₂ and ZnO, 2.5 eV. Three changes of channel on silica were 0.95 eV off, against 0.57. Six conduction edges by internal photoemission were from 0.4 eV too low to 1.4 eV too high. These figures are from before hydrogen was tethered to the anions in the melt. The channel's gap, which the barrier for electrons subtracts, is unchecked, as are the density, the permittivity and the bonds.", "properties": {}}, "caveats": ["The barriers rest on the dipoles of the film's faces, which the potential and the assumed amount of hydrogen set, and the standard errors leave that out. The potential feels no long-range field, and nothing keeps a film unpolarised. So a stack's barriers are for the film's middle, between faces whose own can differ by 2 eV. An insulator that is grown on a sheet may meet it quite differently, and its screening of the sheet's gap isn't included.", "A stack has a gap if r²SCAN gives it over 0.3 eV at its one k-point. The others are averaged in, and the mean is unsound if they are the majority.", "By our own rule, a cell is partly crystallised if its cations' strongest Bragg peak is over half a perfect crystal's. Glassy ones have 0.15 to 0.4 of it, and some lie between.", "The hybrid's gaps of these glasses can miss those of real films by about 2 eV either way. Silica's is 9.9 eV against a measured 8.9 (Afanas'ev and Stesmans, 2000).", "The quick quench leaves defects in some films, such as molecules of water, or silicon with under four anions."], "this_stack": {"electron_barrier_ev": 0.605, "hole_barrier_ev": 2.659, "r2scan_gap_at_one_k_point_ev": 1.555}, "mean_of_all_stacks": {"electron_barrier_ev": 0.423, "hole_barrier_ev": 2.842, "percent_with_a_gap": 100.0}, "partly_crystallised": false, "strongest_bragg_peak_of_the_cations": 0.252, "closest_pair_across_without_hydrogen": {"atoms": "S–O", "angstrom": 3.0}, "hydrogens_on_no_anion": 0, "oxygens_with_two_or_more_hydrogens": 1, "quench_ps": 14.7, "structure_from_learned_potential": {"lattice_angstrom": [[11.0, 0.0, 0.0], [-5.5, 9.526, 0.0], [0.0, 0.0, 25.978]], "sites_fractional": [["Mo", 0.1699, 0.6742, 0.0754], ["S", 0.8355, 0.3398, 0.0149], ["S", 0.8347, 0.3395, 0.1347], ["Mo", 0.3357, 0.007, 0.0754], ["S", 0.0032, 0.6746, 0.0159], ["S", 0.0025, 0.6737, 0.1352], ["Mo", 0.1683, 0.1733, 0.0753], ["S", 0.8363, 0.8409, 0.0154], ["S", 0.8353, 0.841, 0.1352], ["Mo", 0.3351, 0.5065, 0.075], ["S", 0.0022, 0.1733, 0.0153], ["S", 0.0018, 0.1738, 0.1351], ["Mo", 0.5032, 0.8421, 0.0751], ["S", 0.169, 0.5074, 0.0153], ["S", 0.1688, 0.507, 0.135], ["Mo", 0.5022, 0.3399, 0.0752], ["S", 0.1689, 0.0074, 0.0156], ["S", 0.1691, 0.0079, 0.1354], ["Mo", 0.67, 0.6742, 0.0751], ["S", 0.3351, 0.3397, 0.0154], ["S", 0.3347, 0.3399, 0.1349], ["Mo", 0.8352, 0.0073, 0.0751], ["S", 0.5027, 0.6743, 0.0154], ["S", 0.5022, 0.675, 0.1342], ["Mo", 0.669, 0.1733, 0.0749], ["S", 0.3363, 0.8409, 0.0154], ["S", 0.3365, 0.8411, 0.1353], ["Mo", 0.8364, 0.5063, 0.0749], ["S", 0.5021, 0.1733, 0.0156], ["S", 0.5029, 0.1742, 0.1351], ["Mo", 0.0025, 0.8409, 0.0756], ["S", 0.6696, 0.5075, 0.0154], ["S", 0.6708, 0.5068, 0.1344], ["Mo", 0.0017, 0.3399, 0.0751], ["S", 0.6693, 0.0072, 0.0151], ["S", 0.6693, 0.0082, 0.1348], ["O", 0.2119, 0.7677, 0.7068], ["O", 0.9579, 0.7118, 0.3845], ["Nb", 0.0488, 0.0375, 0.7854], ["Nb", 0.2292, 0.6008, 0.6178], ["Hf", 0.3631, 0.9203, 0.5473], ["O", 0.9831, 0.6078, 0.7989], ["O", 0.9194, 0.3053, 0.7818], ["O", 0.7133, 0.2854, 0.7102], ["O", 0.964, 0.8748, 0.5676], ["Nb", 0.0744, 0.4084, 0.415], ["O", 0.5773, 0.3381, 0.9034], ["Nb", 0.8082, 0.7031, 0.346], ["O", 0.3672, 0.7803, 0.6039], ["O", 0.1627, 0.2039, 0.555], ["O", 0.4385, 0.8115, 0.5007], ["O", 0.8757, 0.9039, 0.3675], ["O", 0.9185, 0.3965, 0.3725], ["O", 0.7936, 0.5837, 0.5975], ["O", 0.2791, 0.0508, 0.5266], ["O", 0.1835, 0.1212, 0.3805], ["O", 0.5748, 0.7949, 0.4265], ["Nb", 0.4533, 0.8812, 0.4294], ["O", 0.1332, 0.0244, 0.8451], ["Nb", 0.1556, 0.6678, 0.7698], ["O", 0.2328, 0.4605, 0.2564], ["O", 0.8004, 0.8974, 0.663], ["Nb", 0.3757, 0.4499, 0.2801], ["Nb", 0.3147, 0.1268, 0.3231], ["O", 0.3272, 0.2582, 0.4662], ["O", 0.193, 0.9323, 0.3143], ["Nb", 0.452, 0.5994, 0.381], ["O", 0.9205, 0.5638, 0.9013], ["Nb", 0.6086, 0.5201, 0.6097], ["O", 0.4208, 0.1537, 0.3852], ["O", 0.2342, 0.1143, 0.651], ["O", 0.5283, 0.5138, 0.2322], ["O", 0.6757, 0.1029, 0.6342], ["O", 0.3519, 0.7254, 0.3832], ["O", 0.7363, 0.0372, 0.7319], ["O", 0.1467, 0.981, 0.7411], ["O", 0.1383, 0.8184, 0.9059], ["O", 0.8821, 0.859, 0.7584], ["Nb", 0.2621, 0.9528, 0.8602], ["O", 0.1221, 0.2258, 0.7614], ["O", 0.9306, 0.0618, 0.4761], ["O", 0.0955, 0.6205, 0.3124], ["O", 0.416, 0.4225, 0.3526], ["Nb", 0.5583, 0.211, 0.8493], ["O", 0.2729, 0.8275, 0.8131], ["O", 0.0593, 0.5946, 0.6053], ["O", 0.9839, 0.2021, 0.3885], ["Nb", 0.8237, 0.7547, 0.6978], ["O", 0.7817, 0.7647, 0.2794], ["O", 0.9885, 0.7929, 0.6673], ["Nb", 0.2982, 0.0886, 0.4454], ["O", 0.7657, 0.7833, 0.4899], ["Nb", 0.2111, 0.9361, 0.6781], ["O", 0.6469, 0.0977, 0.8399], ["O", 0.8952, 0.0478, 0.8232], ["O", 0.4117, 0.0436, 0.6973], ["Nb", 0.2922, 0.1671, 0.582], ["O", 0.9032, 0.0969, 0.5893], ["Nb", 0.5843, 0.0582, 0.3077], ["O", 0.2072, 0.5318, 0.7805], ["O", 0.5604, 0.6194, 0.5604], ["O", 0.9757, 0.4186, 0.246], ["O", 0.7344, 0.242, 0.2999], ["O", 0.231, 0.489, 0.6776], ["O", 0.0893, 0.5765, 0.4401], ["O", 0.2539, 0.5046, 0.5668], ["O", 0.9169, 0.648, 0.5091], ["Nb", 0.9985, 0.0506, 0.4074], ["O", 0.1966, 0.8818, 0.608], ["Nb", 0.823, 0.0769, 0.6536], ["O", 0.4196, 0.0487, 0.8995], ["O", 0.5578, 0.3443, 0.6478], ["Hf", 0.2902, 0.3911, 0.5121], ["Nb", 0.5819, 0.7347, 0.5011], ["O", 0.1692, 0.7798, 0.522], ["Nb", 0.1015, 0.3784, 0.7291], ["Nb", 0.8678, 0.9591, 0.5353], ["O", 0.7821, 0.5701, 0.7274], ["O", 0.6765, 0.905, 0.5449], ["Nb", 0.5593, 0.1765, 0.6583], ["Nb", 0.7899, 0.1179, 0.7942], ["O", 0.2571, 0.8656, 0.41], ["O", 0.2908, 0.2427, 0.2766], ["O", 0.629, 0.6281, 0.6668], ["O", 0.9733, 0.2396, 0.6817], ["O", 0.4303, 0.5539, 0.4672], ["O", 0.4291, 0.3585, 0.5686], ["Hf", 0.0579, 0.7361, 0.4512], ["O", 0.6652, 0.9754, 0.2674], ["Nb", 0.236, 0.7857, 0.3356], ["O", 0.8011, 0.5413, 0.3067], ["O", 0.7056, 0.3633, 0.811], ["O", 0.235, 0.4723, 0.3804], ["Nb", 0.8902, 0.4346, 0.3064], ["O", 0.0097, 0.4962, 0.7178], ["O", 0.3927, 0.8646, 0.2961], ["O", 0.4621, 0.1044, 0.5937], ["O", 0.4617, 0.1239, 0.2848], ["O", 0.1147, 0.3518, 0.4772], ["O", 0.5776, 0.015, 0.3784], ["O", 0.4711, 0.6505, 0.3133], ["Nb", 0.8258, 0.4401, 0.7516], ["O", 0.3999, 0.1352, 0.812], ["Nb", 0.0009, 0.7213, 0.5712], ["O", 0.0947, 0.9512, 0.4518], ["O", 0.4392, 0.0261, 0.4721], ["O", 0.6506, 0.6259, 0.3845], ["H", 0.5288, 0.5658, 0.2022], ["H", 0.735, 0.6898, 0.2545], ["H", 0.6389, 0.8773, 0.2687], ["H", 0.0747, 0.4385, 0.2466], ["H", 0.0502, 0.7254, 0.9087], ["H", 0.8239, 0.5216, 0.9121], ["H", 0.521, 0.3125, 0.9342], ["H", 0.9186, 0.5563, 0.864]]}, "structure_after_r2scan": {"lattice_angstrom": [[11.0, 0.0, 0.0], [-5.5, 9.526, 0.0], [0.0, 0.0, 25.978]], "sites_fractional": [["Mo", 0.1691, 0.6852, 0.0755], ["S", 0.8356, 0.3513, 0.0148], ["S", 0.8352, 0.3515, 0.1353], ["Mo", 0.3345, 0.0178, 0.0757], ["S", 0.0028, 0.6858, 0.0156], ["S", 0.002, 0.6846, 0.1357], ["Mo", 0.1683, 0.1848, 0.0755], ["S", 0.8358, 0.852, 0.0152], ["S", 0.8349, 0.8517, 0.1356], ["Mo", 0.3346, 0.5179, 0.0753], ["S", 0.002, 0.1849, 0.0153], ["S", 0.0016, 0.1852, 0.1357], ["Mo", 0.502, 0.8527, 0.0754], ["S", 0.1685, 0.5186, 0.0151], ["S", 0.1683, 0.5181, 0.1354], ["Mo", 0.5021, 0.3523, 0.0754], ["S", 0.1684, 0.0182, 0.0154], ["S", 0.1682, 0.0183, 0.1359], ["Mo", 0.6693, 0.6853, 0.0751], ["S", 0.335, 0.3514, 0.0152], ["S", 0.3347, 0.3512, 0.1354], ["Mo", 0.8351, 0.0184, 0.0754], ["S", 0.5018, 0.6854, 0.0154], ["S", 0.5019, 0.6853, 0.135], ["Mo", 0.6691, 0.1853, 0.0752], ["S", 0.3352, 0.8519, 0.0153], ["S", 0.3353, 0.8519, 0.1359], ["Mo", 0.8362, 0.5182, 0.0749], ["S", 0.5008, 0.1844, 0.016], ["S", 0.5022, 0.1854, 0.1356], ["Mo", 0.0019, 0.8518, 0.0756], ["S", 0.6692, 0.5187, 0.015], ["S", 0.671, 0.5185, 0.1348], ["Mo", 0.0019, 0.3517, 0.0753], ["S", 0.6685, 0.0184, 0.0151], ["S", 0.6689, 0.0193, 0.1354], ["O", 0.2162, 0.7469, 0.6997], ["O", 0.9578, 0.7169, 0.3884], ["Nb", 0.0384, 0.0157, 0.7823], ["Nb", 0.2304, 0.6096, 0.624], ["Hf", 0.369, 0.9244, 0.5471], ["O", 0.98, 0.5983, 0.7934], ["O", 0.9192, 0.288, 0.7791], ["O", 0.713, 0.2664, 0.7115], ["O", 0.9895, 0.8985, 0.5658], ["Nb", 0.0805, 0.4094, 0.4194], ["O", 0.5868, 0.3173, 0.904], ["Nb", 0.8085, 0.702, 0.3475], ["O", 0.3689, 0.7836, 0.6054], ["O", 0.1545, 0.1996, 0.554], ["O", 0.4407, 0.8112, 0.5019], ["O", 0.8818, 0.9076, 0.368], ["O", 0.9236, 0.3977, 0.3758], ["O", 0.7924, 0.6211, 0.6038], ["O", 0.2821, 0.052, 0.5259], ["O", 0.1929, 0.129, 0.3835], ["O", 0.5822, 0.7994, 0.4294], ["Nb", 0.4564, 0.8843, 0.4305], ["O", 0.1249, 0.0103, 0.8418], ["Nb", 0.154, 0.6542, 0.7652], ["O", 0.2361, 0.4621, 0.254], ["O", 0.8022, 0.8845, 0.6492], ["Nb", 0.3771, 0.4545, 0.28], ["Nb", 0.3212, 0.1322, 0.3249], ["O", 0.344, 0.2695, 0.4713], ["O", 0.1983, 0.9364, 0.3181], ["Nb", 0.4495, 0.5904, 0.3828], ["O", 0.9085, 0.5743, 0.8985], ["Nb", 0.5974, 0.5116, 0.6096], ["O", 0.428, 0.1568, 0.3869], ["O", 0.2097, 0.096, 0.6565], ["O", 0.533, 0.5226, 0.2337], ["O", 0.6688, 0.0874, 0.6323], ["O", 0.3536, 0.7271, 0.3862], ["O", 0.738, 0.0176, 0.7253], ["O", 0.1411, 0.9417, 0.7451], ["O", 0.1399, 0.8137, 0.9014], ["O", 0.8781, 0.8455, 0.7448], ["Nb", 0.2616, 0.943, 0.8546], ["O", 0.1144, 0.201, 0.7578], ["O", 0.9172, 0.053, 0.4757], ["O", 0.0936, 0.6254, 0.3156], ["O", 0.4153, 0.4187, 0.355], ["Nb", 0.5577, 0.2021, 0.8452], ["O", 0.2698, 0.8143, 0.8079], ["O", 0.0614, 0.6014, 0.607], ["O", 0.993, 0.2067, 0.3931], ["Nb", 0.8188, 0.7392, 0.6853], ["O", 0.7767, 0.7703, 0.2827], ["O", 0.9975, 0.787, 0.6612], ["Nb", 0.3046, 0.099, 0.4471], ["O", 0.7656, 0.7751, 0.4931], ["Nb", 0.2137, 0.9301, 0.6803], ["O", 0.6395, 0.0856, 0.8295], ["O", 0.8814, 0.0187, 0.8176], ["O", 0.412, 0.0427, 0.6968], ["Nb", 0.2619, 0.141, 0.5846], ["O", 0.8957, 0.1038, 0.5833], ["Nb", 0.5844, 0.0546, 0.3085], ["O", 0.1993, 0.5166, 0.78], ["O", 0.5311, 0.5792, 0.5519], ["O", 0.9735, 0.4121, 0.2512], ["O", 0.7293, 0.2451, 0.3057], ["O", 0.2321, 0.482, 0.6801], ["O", 0.0906, 0.5786, 0.4433], ["O", 0.2522, 0.507, 0.574], ["O", 0.9194, 0.6517, 0.5142], ["Nb", 0.0029, 0.0502, 0.4089], ["O", 0.2094, 0.8984, 0.6064], ["Nb", 0.8215, 0.0662, 0.6488], ["O", 0.4214, 0.0322, 0.8927], ["O", 0.5963, 0.3525, 0.6425], ["Hf", 0.3076, 0.403, 0.5201], ["Nb", 0.5801, 0.7318, 0.4999], ["O", 0.1736, 0.7855, 0.5236], ["Nb", 0.0983, 0.3625, 0.7276], ["Nb", 0.8666, 0.9537, 0.5352], ["O", 0.782, 0.5569, 0.7181], ["O", 0.6705, 0.8858, 0.5495], ["Nb", 0.564, 0.1711, 0.6564], ["Nb", 0.7857, 0.1, 0.7878], ["O", 0.2584, 0.867, 0.4136], ["O", 0.296, 0.2474, 0.2786], ["O", 0.6014, 0.6111, 0.6659], ["O", 0.9736, 0.2266, 0.6782], ["O", 0.4216, 0.5554, 0.4647], ["O", 0.4074, 0.3347, 0.5814], ["Hf", 0.0596, 0.7368, 0.454], ["O", 0.6729, 0.9824, 0.2675], ["Nb", 0.2374, 0.7875, 0.3385], ["O", 0.8006, 0.5433, 0.3101], ["O", 0.7038, 0.3588, 0.8078], ["O", 0.2322, 0.4729, 0.3797], ["Nb", 0.8889, 0.4324, 0.3106], ["O", 0.0067, 0.4799, 0.7142], ["O", 0.3961, 0.8664, 0.2991], ["O", 0.4613, 0.1051, 0.5945], ["O", 0.4626, 0.1225, 0.2856], ["O", 0.1352, 0.3642, 0.481], ["O", 0.5811, 0.0135, 0.3791], ["O", 0.4656, 0.6465, 0.3152], ["Nb", 0.824, 0.4322, 0.7484], ["O", 0.395, 0.1333, 0.81], ["Nb", 0.0112, 0.7333, 0.5744], ["O", 0.0986, 0.9602, 0.454], ["O", 0.4449, 0.0294, 0.4732], ["O", 0.6514, 0.6258, 0.3867], ["H", 0.5307, 0.5758, 0.2042], ["H", 0.727, 0.6948, 0.2582], ["H", 0.6889, 0.9033, 0.2723], ["H", 0.0733, 0.4359, 0.2493], ["H", 0.0454, 0.7282, 0.9065], ["H", 0.813, 0.5258, 0.911], ["H", 0.5389, 0.2784, 0.9364], ["H", 0.9037, 0.5641, 0.8613]]}, "definitions": "The barrier for holes is the channel's valence edge less the insulator's, and that for electrons is the insulator's conduction edge less the channel's. By our own rule, the glass's valence edge passes over one filled level for every 20 anions, which in oxides usually puts it 0.2 to 0.7 eV under the highest, and with nitrogen can put it further. Its conduction edge passes over up to as many empty levels that are spread over fewer than ten atoms.", "run_times": ["r²SCAN and HSE06 on the channel in our DFT code, 2 runs (3 to 12 atoms): 8 to 30 s each on 16 vCPUs (AMD EPYC, Intel Xeon).", "melt, quench and vibrations of the glass with PET-MAD, 6 runs (100 atoms): 1,700 to 2,120 s each on 4 vCPUs (AMD EPYC).", "r²SCAN relaxation of the glass in our DFT code, 6 runs (100 atoms): 446 to 1,122 s each on 16 vCPUs (AMD EPYC, Intel Xeon).", "levels of the glass in our DFT code, once with HSE06 and twice with dielectric-dependent PBE0, 6 runs (100 atoms): 338 to 763 s each on 16 vCPUs (AMD EPYC, Intel Xeon).", "melt and quench of the film with PET-MAD, 16 runs (119 atoms): 1,902 to 2,332 s each on 4 vCPUs (AMD EPYC).", "relaxation of the sheet on the film with PET-MAD and D3, 16 runs (155 atoms): 272 to 881 s each on 4 vCPUs (AMD EPYC, Intel Xeon).", "r²SCAN+rVV10 relaxation of the stack in our DFT code, 16 runs (155 atoms): 71 to 237 s each on 16 vCPUs (AMD EPYC, Intel Xeon)."]}